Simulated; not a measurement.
{"formula": "NaScF4", "space_group": "P3_1", "property": "relaxed structure and formation energy", "method": {"name": "r²SCAN", "program": "dft", "known_error": "On oxides and halides in our tests, it missed measured formation enthalpies by 0.07 eV per atom and volumes by 1% on average. Its competing phases and elements may have used any of our builds. Put on one zero, their energies agreed within 0.13 meV per atom in nine of ten, but about one magnetic run in fifty ended in another state."}, "notes": ["A learned potential took the relaxation's first steps, and DFT finished it. No distortion of lower symmetry was looked for, except any that an order of spins or orbitals brings, so the crystal may be unstable against one.", "The hull is built from a list of measured and predicted phases of these elements, in the same method. Most of those were relaxed by a learned potential and then loosely by DFT, which in a few left the potential's cell as it was.", "In our tests the cohesive energies of 22 transition metals missed by 0.4 eV per atom on average, and a compound carries its elements' errors in proportion.", "A label such as Na1 counts that element's sites, in the structure's order.", "The formation energy is relative to bcc Na, hcp Sc (ferromagnetic in r²SCAN, unlike the real metal; the moments lower that metal by about 40 meV per Sc atom) and F₂ molecules.", "The gap of a halide in r²SCAN is typically 25 to 35% too narrow, by our tests."], "values": {"formation_energy_eV_per_atom": -3.86, "energy_above_hull_meV_per_atom": 6, "cohesive_energy_eV_per_atom": 5.3, "band_gap_eV": 7.0, "gap_is_direct": false, "least_direct_gap_eV": 7.02, "density_g_per_cm3": 3.21, "volume_Å3_per_atom": 12.39, "magnetic_order": "none", "dimensions_of_bonding": 3, "is_polar": true, "nearest_neighbours_Å": {"Sc–F": 2.02, "Na–F": 2.28}, "neighbours": {"Na1": "8 F at 2.33 to 2.88 Å [2 more F at 3.34 to 3.40 Å]", "Na2": "8 F (7 at 2.28 to 2.56 and 1 at 2.87 Å)", "Sc1 and Sc2": "7 F at 2.02 to 2.19 Å", "F1 and F2": "2 Sc at 2.04 to 2.16 Å and 2 Na (1 at 2.28 to 2.33 and 1 at 2.56 to 2.74 Å)", "F3 and F4": "1 Sc at 2.02 to 2.03 Å and 3 Na at 2.31 to 2.39 Å", "F5": "2 Sc at 2.03 and 2.08 Å (144° apart) and 2 Na at 2.65 and 2.87 Å", "F6": "2 Sc at 2.04 and 2.19 Å (131° apart) and 2 Na at 2.47 and 2.53 Å", "F7": "2 Sc at 2.08 and 2.10 Å (132° apart) and 1 Na at 2.52 Å", "F8": "2 Sc at 2.04 Å (161° apart) and 1 Na at 2.88 Å"}, "shortest_distances_of_other_pairs_Å": {"Sc–Sc": 3.45, "Na–Na": 3.49, "Na–Sc": 3.61}, "lowest_mixture_of_other_formulas": [{"formula": "Na3ScF6", "space_group": "P2_1/c", "share_of_atoms": 0.556, "formation_energy_eV_per_atom": -3.519, "structure_is_from": "the Materials Project"}, {"formula": "ScF3", "space_group": "Pm-3m", "share_of_atoms": 0.444, "formation_energy_eV_per_atom": -4.256, "structure_is_from": "the Materials Project"}], "energy_above_that_mixture_meV_per_atom": -13}, "structure": {"cell": {"a": 7.469, "c": 9.236}, "sites": [["Na", "3a", 0.0077, 0.1711, 0], ["Na", "3a", 0.1621, 0.499, 0.6997], ["Sc", "3a", 0.0339, 0.6934, 0.0247], ["Sc", "3a", 0.5002, 0.1514, 0.0307], ["F", "3a", 0.018, 0.241, 0.2468], ["F", "3a", 0.1451, 0.462, 0.4539], ["F", "3a", 0.1659, 0.5308, 0.9488], ["F", "3a", 0.1761, 0.0394, 0.4133], ["F", "3a", 0.3423, 0.2554, 0.1505], ["F", "3a", 0.3757, 0.3668, 0.5901], ["F", "3a", 0.498, 0.3708, 0.8939], ["F", "3a", 0.6017, 0.3947, 0.374]], "relaxed_in": "r²SCAN", "before_relaxation": {"source": "a calculated one from the Materials Cloud three-dimensional crystals database, as copied in the data set Massive Atomic Diversity", "space_group": "P3_1", "cell": {"a": 7.484, "c": 9.278}, "sites": [["Na", "3a", 0.0043, 0.1697, 0], ["Na", "3a", 0.1604, 0.4995, 0.6998], ["Sc", "3a", 0.0331, 0.693, 0.0232], ["Sc", "3a", 0.4983, 0.1523, 0.0287], ["F", "3a", 0.0197, 0.2393, 0.2474], ["F", "3a", 0.1418, 0.4569, 0.4539], ["F", "3a", 0.1647, 0.5309, 0.9501], ["F", "3a", 0.1781, 0.0409, 0.4123], ["F", "3a", 0.3444, 0.2599, 0.1478], ["F", "3a", 0.3822, 0.3721, 0.5856], ["F", "3a", 0.4929, 0.3639, 0.8865], ["F", "3a", 0.5986, 0.3864, 0.3684]]}}, "notes_on_the_results": {"notes": ["Through its 8 F, each Na shares edges with 5 Na and 6 Sc, and a corner with 1 Sc. Through its 7 F, Sc1 shares edges with 7 Na and 1 Sc, and corners with 1 Na and 3 Sc. Through its 7 F, Sc2 shares edges with 5 Na and 1 Sc, and corners with 1 Na and 5 Sc.", "The crystal lies 6 meV per atom above another structure of this formula, in space group P3_1 too but with its atoms arranged differently. That structure has a formation energy of −3.865 eV per atom and 12.3 Å³ per atom, and is listed with 108 atoms in its primitive cell. On its own mesh of k-points, that structure's gap is 7.0 eV in r²SCAN.", "No moments survive from a start with parallel spins.", "The band gap is indirect, from A to a point near k = (0, 0, 0.12). At their nearest, the two edges' k-points lie 0.26 Å⁻¹ apart. The least direct gap lies at a point near k = (0, 0, 0.12). Here k is in the reciprocal axes of the conventional cell."]}, "run_times": {"relaxation_and_ground_state": ["The learned potential PET-MAD, first guess at the structure, which DFT may not use (36 atoms): 18 s on 4 vCPUs (AMD EPYC).", "r²SCAN single point (36 atoms, 18 k-points, spin-polarised): 36 s on 4 vCPUs (AMD EPYC).", "r²SCAN single point (36 atoms, 100 k-points): 15 s on 16 vCPUs (AMD EPYC).", "r²SCAN relaxation (36 atoms, 18 k-points, 5 steps): 13 s on 16 vCPUs (AMD EPYC).", "r²SCAN single point with band energies, 3 runs (36 atoms, 18 k-points): from 16 s (bands at 26 k-points) to 21 s (bands at 42 k-points) on 16 vCPUs (AMD EPYC), summing to 58 s.", "Together these used 27 vCPU-minutes."]}}